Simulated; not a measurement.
{"formula": "HoBi2O4Cl", "space_group": "P4/mmm", "property": "electronic permittivity and Born charges", "method": {"name": "HSE06 perturbation theory, with the ions held, on the structure from r²SCAN", "program": "our DFT code", "known_error": "In our tests of HSE06 on 19 crystals without moments, the electronic permittivity was typically 2% from the measured one, and at worst 35% too low, but no tested crystal had 4f in the core."}, "notes": ["The indices and the reflectance, at normal incidence, hold well below the gap and above the vibrations, and the polarisability is by Clausius and Mossotti's relation. A single permittivity is a mean over directions, and the single index and the reflectance follow from the mean electronic permittivity. The principal indices are listed lowest first, and the birefringence is their spread.", "Tensors have x along a and y in the plane of a and b, and a Born tensor is that of the atom at its site's listed position, with a row for each direction of the field.", "The structure's stability wasn't tested in HSE06.", "The values leave out spin–orbit coupling.", "The remaining notes are on the crystal's structure and ground state.", "Ho is calculated as trivalent, with its 4f electrons held in the core, so their moment and levels are left out. Its PAW file is pslibrary's, regenerated with an added f projector that was set by agreement with VASP.", "The gap in r²SCAN is typically 20 to 30% too narrow, by our tests.", "With spin–orbit coupling a gap in r²SCAN is usually too narrow, so it needn't be nearer the real one than the gap without.", "The ground state's values with spin–orbit coupling are our DFT code's without it, plus the changes that VASP finds in r²SCAN, since our DFT code can't add it with our PAW files that hold 4f electrons in the core."], "caution": "The crystal's structure or ground state is in some doubt; see the notes after the results.", "structure": {"cell": {"a": 3.848, "c": 8.965}, "sites": [["Ho", "1a", 0, 0, 0], ["Bi", "2h", 0.5, 0.5, 0.2766], ["O", "4i", 0, 0.5, 0.1523], ["Cl", "1b", 0, 0, 0.5]], "relaxed_in": "r²SCAN", "starting_structure": "a measured one from the Crystallography Open Database"}, "values": {"electronic_permittivity": 4.85, "refractive_index": 2.2, "principal_refractive_indices": [2.107, 2.248, 2.248], "birefringence": 0.141, "reflectance_below_the_gap": 0.141, "electronic_polarisability_Å3_per_formula_unit": 17.8, "electronic_permittivity_tensor": [[5.05, 0, 0], [0, 5.05, 0], [0, 0, 4.44]], "born_charges_e": [{"site": "Ho", "mean": 4.1, "tensor": [[3.68, 0, 0], [0, 3.68, 0], [0, 0, 4.95]]}, {"site": "Bi", "mean": 4.22, "tensor": [[4.97, 0, 0], [0, 4.97, 0], [0, 0, 2.73]]}, {"site": "O", "mean": -2.68, "tensor": [[-3.74, 0, 0], [0, -2.13, 0], [0, 0, -2.15]]}, {"site": "Cl", "mean": -1.83, "tensor": [[-1.85, 0, 0], [0, -1.85, 0], [0, 0, -1.8]]}]}, "ground_state": {"method": "r²SCAN", "program": "our DFT code", "energy_above_hull_meV_per_atom": 0, "magnetic_order_without_4f_moments": "none"}, "notes_on_the_results": {"notes": ["The remaining notes are on the crystal's structure and ground state.", "The ground state's band edges weren't searched for again with spin–orbit coupling, so its gap with that may be too wide."]}, "run_times": {"this_property": ["Our DFT code, HSE06 single point (8 atoms, 32 k-points): 24 s on 16 vCPUs (AMD EPYC).", "Our DFT code, HSE06 DFPT permittivity and Born charges with their ground state (8 atoms, 32 k-points, 256-point k-mesh for the field's response in a reduced basis, 400-point k-mesh for the sum of the electric susceptibility, 18-point k-mesh for the exact exchange in that response): 5.8 min on 32 vCPUs (AMD EPYC).", "Together these used 3.2 vCPU-hours."]}}